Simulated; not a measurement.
{"formula": "Y7Ru2Bi2", "space_group": "Imm2", "property": "altermagnetism and spin splitting", "method": {"name": "r²SCAN", "program": "dft", "known_error": "Its classing of a given order agreed with a second analysis for all 137 antiferromagnets in our tests, so it is as sure as the calculated order and structure."}, "notes": ["The values leave out spin–orbit coupling.", "The remaining notes are on the crystal's structure and ground state.", "r²SCAN can give a metal moments that are too large, or that the real one lacks, and can choose the wrong order."], "values": {"is_altermagnet": false, "largest_spin_moment_within_a_sphere_μB": 0.31}, "structure": {"cell": {"a": 4.059, "b": 15.873, "c": 9.402}, "sites": [["Y", "2a", 0, 0, 0], ["Y", "4d", 0, 0.1305, 0.4122], ["Y", "4d", 0, 0.314, 0.6181], ["Y", "4d", 0, 0.3511, 0.257], ["Ru", "4d", 0, 0.2415, 0.9301], ["Bi", "2a", 0, 0, 0.6668], ["Bi", "2b", 0, 0.5, 0.7561]], "relaxed_in": "r²SCAN", "starting_structure": "a calculated one from the Alexandria database"}, "ground_state": {"method": "r²SCAN", "program": "dft", "energy_above_hull_meV_per_atom": 82, "magnetic_order": "antiferromagnetic"}, "notes_on_the_results": {"notes": ["In the calculated order, spins are parallel out to 9.40 Å, and opposed in all of the Y1–Y1 pairs at 9.45 Å and in none at 10.24 Å. An element's sites are numbered as they come in the structure. The real crystal's pattern can be another.", "It isn't an altermagnet, since a translation takes one spin's atoms to the other's, which makes the two spins' bands the same at every k-point. None of the orders that were searched is one."]}}